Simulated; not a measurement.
{"formula": "PbHgF6", "space_group": "R-3", "property": "Bader charges", "method": {"name": "r²SCAN, with Bader's analysis of the density", "program": "our DFT code", "known_error": "In our tests on over 100 crystals, our DFT code's and VASP's mean charges of an element differed by 0.01 e in the median, and by about 0.3 e at most, in perchlorates, where our DFT code's match a calculation with all the electrons."}, "notes": ["A Bader charge is not an oxidation state: in a salt it's usually smaller, and in an alloy it also counts how the atoms share the space.", "Our own script averages the atoms' charges, and gives any maximum of the density on a bond between two like atoms of a non-metal or metalloid to those atoms.", "The values leave out spin–orbit coupling.", "The remaining notes are on the crystal's structure and ground state.", "The gap of a halide in r²SCAN is typically 25 to 35% too narrow, by our tests.", "With spin–orbit coupling a gap in r²SCAN is usually too narrow, so it needn't be nearer the real one than the gap without."], "values": {"mean_charges_e": {"Pb": 2.51, "Hg": 1.43, "F": -0.66}, "mean_basin_volumes_Å3": {"Pb": 13.1, "Hg": 18.2, "F": 16.0}}, "structure": {"cell": {"a": 5.298, "c": 15.793}, "sites": [["Pb", "3a", 0, 0, 0], ["Hg", "3b", 0, 0, 0.5], ["F", "18f", 0.0002, 0.3171, 0.9223]], "relaxed_in": "r²SCAN", "starting_structure": "a calculated one from the Materials Project"}, "ground_state": {"method": "r²SCAN", "program": "our DFT code", "energy_above_hull_meV_per_atom": 0, "magnetic_order": "none"}, "run_times": {"this_property": ["Our DFT code, r²SCAN single point with Bader charges (8 atoms, 7×7×7 k-mesh): 7 s on 4 vCPUs (AMD EPYC)."]}}